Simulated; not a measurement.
{"step": "Ni(CO)4* → Ni(CO)3* + CO*", "covered_by": "Si*, 14 in the cell, or 13.4 a nm²", "face": "δ-Ni₂Si(100)", "about": "Part of a network of reactions for the thermal atomic layer deposition of Ni2Si on itself. The slab was cut from the crystal at rev-vdW-DF2's lattice (a = 5.016, b = 3.715, c = 7.040 Å), and is 6.9 Å thick, with its lowest 44% of atoms held and Ni outermost. In rev-vdW-DF2 it had the lowest surface energy, by only 1 to 3%, of 57 endings of 9 low-index faces that aren't polar, each in its smallest cell, at chemical potentials midway between those of the film's equilibria with its two neighbouring solids. In rev-vdW-DF2's tests of this slab with Cl, CO and an adatom, a finer k-mesh than the energies' moved an energy of adsorption by up to 0.007 eV (0.5%), a wider cell (where the site was the same) by 0.009 eV (0.7%), and more held layers by 0.07 eV (5.0%), where the percentages are of those energies' mean size. The film is taken to be this form of the crystal, though it may grow in another, or be amorphous.", "method": "Plane-wave PAW DFT in our DFT code. rev-vdW-DF2 made the structures and vibrations, from starts that learned potentials proposed, and r²SCAN+rVV10, optB88-vdW and RPBE are single points on those structures. optB88-vdW is close kin to rev-vdW-DF2, so their agreement shows little. RPBE has no dispersion, so it binds large fragments too weakly, to the slab and to each other. A star marks what is adsorbed. Energies are electronic, with no zero-point energy unless they say so. PET-MAD ran with D3 dispersion. The slab is Ni48Si24, with its lowest 32 atoms held, in a cell of 1.05 nm² by 25 Å, with a dipole correction. Its k-mesh is 2×2 shifted for structures and 3×3 for energies, which are extrapolated from a Gaussian smearing of 0.2 eV. Each energy had a search for lower electronic states. rev-vdW-DF2's also tested for a magnet, and the other methods have spin only where it found one. In a bond or a structure the slab's atoms are marked (s) and the layer's (l), and z is from the slab's highest atom under the layer alone. Atoms count as bonded within 1.22 times the sum of their covalent radii plus 0.1 Å, and hollows of different stacking aren't told apart. Wavenumbers are with the slab held still, so by the reduced mass the stretch of a bond to one of its atoms is too low, by up to about half where that atom is much the lighter. The layer is held still too, so the stretch of a heavy atom's bond to one of its light atoms can be several times too low. The layer serves as the surface. Its atoms stay near their places in the lowest arrangement found in which all touch the slab, and none of the slab's moves by over about 1.8 Å. Each energy is taken against that layer alone. Whatever the equation names is added to the whole layer. Whether such a layer would form, or last at a process's temperature, isn't tested here. Each reactant and product is at its lowest found, in a cell of its own with the whole layer.", "the_layer_alone_in_rev-vdW-DF2": {"copies_by_their_bonds": {"Si to 2 Ni": 4, "Si to 3 Ni and 2 Si": 4, "Si to 2 Ni and 1 Si": 2, "Si to 3 Ni and 1 Si": 2, "Si to 1 Ni": 2}, "contacts_of_bonding_length_between_copies": {"Si–Si": 18}}, "search": "The learned potential PET-MAD began 18 scans and 40 guesses with the bonds half made, and refined the lowest. DFT tried 3 of its lowest paths, and a lower one may exist. Moves between sites are taken to be faster than the step.", "known_errors": ["Against 15 barriers of small molecules on Ru, Rh, Ir and NiAl, derived from measurements (three are those of functionals that match molecular beams, one of them RPBE), the mean absolute error was 0.41 eV (46% of the mean size) in rev-vdW-DF2, 0.50 (55%) in r²SCAN+rVV10, 0.35 (39%) in optB88-vdW and 0.16 (18%) in RPBE. On average rev-vdW-DF2 put the 7 from the gas 0.56 eV (77%) too low, the 5 splittings on the surface 0.29 eV (31%) too low and the 3 recombinations 0.28 eV (22%) too high. In rev-vdW-DF2, 29 differences between them of over 0.2 eV (0.87 on average) were 58% off, and 86% had the right sign. So rev-vdW-DF2 missed our pass mark (0.2 eV and 25%, with differences under 50% off and 85% right in sign). RPBE met it. Trends between faces are barely tested. No measured case had a halogen, a precursor or a large ligand, or was on Mo or a silicide.", "In all 26 whole reactions that were checked against tabulated enthalpies (of metal halides, carbonyls and RuO₄), all four methods put the way from the gaseous precursor to the film too far uphill, by a mean 1.6 to 1.9 eV a molecule (47% to 57% of the mean size). Their spread doesn't show this error, and how it's shared among the steps is unknown.", "That check is of clean faces. Among spectators only two values were checked, water's binding among O on Ru and CO's barrier to burning among O on Rh (with 0.44 of a layer, against the measured 0.5), and the mean absolute error was 0.18 eV (20% of the mean size) in rev-vdW-DF2, 0.33 (37%) in r²SCAN+rVV10, 0.18 (21%) in optB88-vdW and 0.27 (30%) in RPBE. These are too few for a pass.", "A lower arrangement may exist. A fragment that is no step's reactant has seldom had such a start.", "Of 161 random states and tops on covered faces, a search twice as long from another seed found one lower by over 0.1 eV for 29 (18%), by 1.12 eV at most, and only a higher one for 25. It found one for 1 of the 2 that had none.", "In 14 random cases with no spin in the narrower cells, VASP's r²SCAN+rVV10 gave the saddles' heights over their two ends within 0.008 eV of this program's on average (1.0% of their mean size), and 0.04 eV at worst."], "outcome": "The top is a saddle that was converged on DFT's forces, with a negative curvature along its mode. DFT relaxations from its two sides gave the structures before and after it. Those could stop at 0.05 eV/Å, so either may be a shelf and no true minimum.", "top_above_the_reactants_eV": {"covered": {"rev-vdW-DF2": 0.47, "r²SCAN+rVV10": 0.59, "optB88-vdW": 0.41, "RPBE": 0.59, "range": "0.18 eV, 35% of their mean size (0.18 eV without RPBE)"}}, "top_above_the_free_molecule_eV": {"covered": {"rev-vdW-DF2": -0.63, "r²SCAN+rVV10": -0.85, "optB88-vdW": -0.72, "RPBE": 0.81, "range": "1.66 eV, 221% of their mean size (0.22 eV without RPBE)", "signs": "differ, but only by RPBE's"}}, "rates": {"about": "By transition-state theory, at kT/h over the highest in free energy of the top and the two sides, with no tunnelling, diffusion or count of equivalent paths. Where two fragments meet, a constant is per site, and is to be multiplied by both coverages. The adsorbate's atoms vibrate harmonically on a rigid slab, with imaginary modes and those under 50 cm⁻¹ raised to that, which understates the entropy of what is loosely bound. They leave out the layer's own vibrations and the entropy of its arrangements. The products apart have no energy here, so no rise to them is counted.", "°C": [200, 300, 400], "forward": {"rev-vdW-DF2_zero_point_change_to_the_top_eV": -0.02, "rev-vdW-DF2_prefactor_over_the_top_at_300_°C_per_s": "3.2e+12", "log10_rate_constant_per_s": {"rev-vdW-DF2": [7.7, 8.6, 9.2], "r²SCAN+rVV10": [6.3, 7.4, 8.2], "optB88-vdW": [8.3, 9.0, 9.6], "RPBE": [6.3, 7.4, 8.2], "range": [2.0, 1.6, 1.4], "range_without_RPBE": [2.0, 1.6, 1.4]}}, "from_the_gas": {"about": "Of an ideal gas that is trapped at every collision, and then either leaves or takes this step, on 15 sites a nm².", "collisions_per_site_and_s_at_10_Pa": [6200.0, 5600.0, 5200.0], "log10_chance_per_collision": {"rev-vdW-DF2": [-0.1, -0.5, -1.0], "r²SCAN+rVV10": [0.0, 0.0, -0.1], "optB88-vdW": [0.0, -0.1, -0.5], "RPBE": [-14.5, -12.9, -11.7], "range": [14.5, 12.9, 11.6], "range_without_RPBE": [0.1, 0.5, 0.9]}}}, "in_rev-vdW-DF2": {"apart": {"Ni(CO)4*": "Ni to 1 Si; C to 2 Si; O to 1 Si"}, "along_the_path": {"before": {"eV_against_the_top_on_the_structures_mesh": -0.23, "parting_Ni1–C8_Å": 2.1, "bonded": "Ni to 1 Si; C to 2 Si; O to 1 Si"}, "top": {"eV_against_the_top_on_the_structures_mesh": 0.0, "parting_Ni1–C8_Å": 2.62, "bonded": "Ni to 2 Si; C to 2 Si; O to 1 Si"}, "after": {"eV_against_the_top_on_the_structures_mesh": -0.05, "parting_Ni1–C8_Å": 3.11, "bonded": "Ni to 2 Si; C to 3 Si; O to 1 Si"}}, "at_the_top": {"bonds_to_the_slab_Å": {"Ni1–Si(l)": [2.42, 2.58], "C8–Si(l)": [1.86, 1.9], "O9–Si(l)": [1.77]}, "own_bonds_Å": {"Ni1–C2": 1.82, "C2–O3": 1.15, "Ni1–C4": 1.81, "C4–O5": 1.15, "Ni1–C6": 1.82, "C6–O7": 1.15, "C8–O9": 1.34}, "bader_charge_e": -2.08, "bader_charges_e": {"Ni1": 0.36, "C2": 0.97, "O3": -1.1, "C4": 0.95, "O5": -1.11, "C6": 0.96, "O7": -1.11, "C8": -0.69, "O9": -1.31}, "work_function_eV": {"the_layer_alone": 4.92, "with_it": 4.76}, "wavenumbers_cm-1": "20i 21 45 61 66 78 87 89 147 218 266 277 347 349 380 406 432 444 454 467 476 505 642 1123 2012 2023 2055", "structure_Å": "Ni1 0.00 0.00 3.43; C2 -0.38 -1.45 4.46; O3 -0.65 -2.36 5.10; C4 -1.13 1.29 4.01; O5 -1.77 2.10 4.51; C6 1.68 0.61 3.78; O7 2.70 1.03 4.09; C8 1.29 -1.70 1.92; O9 1.92 -2.62 2.68; Si(l) -0.50 -1.39 1.52; Si(l) -0.56 1.11 1.17; Si(l) 2.16 -0.87 0.46; Si(l) 2.45 -3.93 1.62"}}, "notes": ["On the clean face's lowest proposed path DFT found no saddle, as it only falls towards the products, so there is no top to compare.", "In RPBE the reactant lies above the free molecule at this structure, so barriers and rates from that state mean little there."], "doubts": ["Some of these results are doubtful; see the notes after them."], "notes_on_the_results": {"doubts": ["Ni(CO)4* moves an atom of the slab or the layer by 0.87 Å, so it doesn't simply lie on the face as that was cut.", "In rev-vdW-DF2 2 of 5 starts of Ni(CO)4* on the clean face didn't stay as they were. The lowest of those became Ni(CO)3* + CO*, 1.31 eV below the given state, which may be short-lived.", "On PET-MAD 45 of 112 starts of Ni(CO)4* on the clean face broke up, so it may split as it lands. Its state is only the lowest that stayed whole."]}, "run_times": ["a search for a fragment's layers with the learned potential PET-MAD (97 atoms): 3,870 s on 16 vCPUs (AMD EPYC).", "anneals by molecular dynamics, and relaxations with a learned potential, and not DFT (86 atoms): 100 s on one shared H100.", "relaxations with a learned potential, and not DFT (86 atoms): 1 s on one shared H100.", "rev-vdW-DF2 relaxation of a slab in our DFT code, 5 runs (86 atoms): 56 to 94 s each on 16 vCPUs (AMD EPYC).", "rev-vdW-DF2 single point on a slab in our DFT code, with a search for lower electronic states, 4 runs (86 to 95 atoms): 45 to 583 s each on 16 vCPUs (AMD EPYC, Intel Xeon).", "a search for a fragment's poses with the learned potential PET-MAD (95 atoms): 2,476 s on 16 vCPUs (Intel Xeon).", "a search for a step's saddles with the learned potential PET-MAD (95 atoms): 1,338 s on 16 vCPUs (AMD EPYC).", "rev-vdW-DF2 search for a saddle and its ends in our DFT code, with the learned potential PET-MAD choosing the steps (95 atoms): 1,381 s on 16 vCPUs (Intel Xeon).", "r²SCAN+rVV10 single point on a slab in our DFT code, with a search for lower electronic states, 2 runs (86 to 95 atoms): 115 to 228 s each on 16 vCPUs (AMD EPYC, Intel Xeon).", "optB88-vdW single point on a slab in our DFT code, with a search for lower electronic states, 2 runs (86 to 95 atoms): 66 to 67 s each on 16 vCPUs (Intel Xeon).", "RPBE single point on a slab in our DFT code, with a search for lower electronic states, 2 runs (86 to 95 atoms): 43 to 58 s each on 16 vCPUs (AMD EPYC).", "rev-vdW-DF2 force constants of an adsorbate by finite differences in our DFT code, 2 runs (95 atoms): 423 to 672 s each on 16 vCPUs (AMD EPYC, Intel Xeon)."]}